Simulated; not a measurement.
{"formula": "C12H5Cl2N5O7", "space_group": "P-1", "property": "effective masses", "method": {"name": "r²SCAN+rVV10 without spin–orbit coupling or phonons, as the bare bands' conductivity masses, averaged over each edge's carriers at 300 K", "program": "The DFT code and BoltzTraP2 26.3.1"}, "notes": ["A carrier's mass is the harmonic mean over directions.", "The distance to the next band is the least at one k-point, among the states within 0.1 eV of the edge.", "Coordinates of k are in the reciprocal axes of the conventional cell.", "The remaining notes are on the crystal's structure and ground state.", "In a crystal of molecules, the gap in r²SCAN+rVV10 was typically 35 to 45% narrower than by G₀W₀ in our tests."], "caution": "Some of these results are doubtful; see the notes after them.", "values": {"electron_mass_mₑ": 8.5, "electron_masses_by_direction_mₑ": {"at 4° from [101]": 4.5, "at 14° from [110]": 13, "at 23° from [1−1−1]": 18}, "electron_density_of_states_mass_mₑ": 8.2, "effective_density_of_conduction_states_at_300_K_per_cm3": 5.9e+20, "conduction_bottom_at": "zone-boundary point k = (−0.5, 0.5, 0.5)", "distance_to_the_next_conduction_band_eV": 0.01, "hole_mass_mₑ": 10, "hole_masses_by_direction_mₑ": {"at 7° from [01−1]": 4.2, "at 15° from the normal to the bc plane": 30, "at 27° from [011]": 48}, "hole_density_of_states_mass_mₑ": 11, "effective_density_of_valence_states_at_300_K_per_cm3": 8.7e+20, "valence_top_at": "near k = (0.13, −0.42, 0.21)", "distance_to_the_next_valence_band_eV": 0.06}, "structure": {"cell": {"a": 8.087, "b": 8.271, "c": 12.363, "alpha": 93.66, "beta": 101.22, "gamma": 120.32}, "sites": [["C", "2i", 0.1049, 0.2367, 0.0921], ["C", "2i", 0.1378, 0.3063, 0.9944], ["C", "2i", 0.2055, 0.1519, 0.1383], ["C", "2i", 0.23, 0.7946, 0.5798], ["C", "2i", 0.2341, 0.6956, 0.4864], ["C", "2i", 0.2418, 0.9676, 0.5772], ["C", "2i", 0.2392, 0.7685, 0.3888], ["C", "2i", 0.2519, 0.0379, 0.4785], ["C", "2i", 0.2447, 0.9391, 0.3787], ["C", "2i", 0.2661, 0.2874, 0.9414], ["C", "2i", 0.3421, 0.1402, 0.0917], ["C", "2i", 0.3691, 0.206, 0.9927], ["H", "2i", 0.0026, 0.248, 0.132], ["H", "2i", 0.0615, 0.3735, 0.9574], ["H", "2i", 0.2459, 0.0492, 0.6507], ["H", "2i", 0.2329, 0.5643, 0.4892], ["H", "2i", 0.4225, 0.0778, 0.1302], ["O", "2i", 0.0393, 0.0855, 0.2769], ["O", "2i", 0.1268, 0.6276, 0.201], ["O", "2i", 0.2103, 0.2787, 0.5441], ["O", "2i", 0.3376, 0.7838, 0.9874], ["O", "2i", 0.393, 0.3305, 0.4276], ["O", "2i", 0.3538, 0.6006, 0.3094], ["O", "2i", 0.4708, 0.1365, 0.8442], ["N", "2i", 0.1656, 0.0752, 0.2387], ["N", "2i", 0.2401, 0.6578, 0.2916], ["N", "2i", 0.2871, 0.2302, 0.4835], ["N", "2i", 0.2657, 0.0025, 0.2785], ["N", "2i", 0.4885, 0.8139, 0.0543], ["Cl", "2i", 0.2131, 0.7003, 0.7002], ["Cl", "2i", 0.2989, 0.3723, 0.8197]], "relaxed_in": "r²SCAN+rVV10", "starting_structure": "a measured one from the Crystallography Open Database"}, "ground_state": {"method": "r²SCAN+rVV10", "program": "dft", "energy_above_hull_meV_per_atom": 626, "magnetic_order": "none"}, "notes_on_the_results": {"notes": ["HSE06 puts the valence top at zone-boundary point k = (0, 0.5, 0), so the holes' masses may differ from these."], "on_the_method": {"known_error": "We have no test on crystals of molecules or on bands as narrow as its electrons' and holes', whose masses depend strongly on the functional, and whose real carriers often hop as small polarons."}}, "run_times": {"this_property": ["r²SCAN+rVV10 single point with band energies, 6 runs (62 atoms, 18 k-points): from 17 s (bands at 2 k-points) to 2.2 min (bands at 320 k-points) on 16 vCPUs, summing to 7.0 min.", "BoltzTraP2, band interpolation and Boltzmann transport (62 atoms, 9 bands, 511 irreducible k-points): 4 s on 4 vCPUs (Intel Xeon).", "Together these used 1.9 vCPU-hours."]}}